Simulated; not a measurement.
{"formula": "NaCdIn2", "space_group": "Cmcm", "property": "optical response and colour of a metal", "method": {"name": "r²SCAN", "program": "dft", "known_error": "In our tests on 21 metals, its reflectance near 633 nm missed the measured one by 4 percentage points in the median, but by 19 to 28 in copper, TiN and AuAl₂, and in an earlier test by 38 in VN."}, "notes": ["The spectrum is that of independent particles, without local fields or spin–orbit coupling. The free electrons' damping isn't calculated, but taken as 0.1 eV. The transitions between bands are smeared by 0.1 eV, and their lifetimes, which would smooth peaks and dips, are left out.", "A reflectance is a flat surface's at normal incidence, and the colour is that of its mirror reflection in daylight. They and ε are means over polarisations. The film is free-standing and has that mean ε, and the sunlight is AM1.5G. The sphere is far smaller than the wavelength, and a value for a range is a mean over photon energy.", "The lowest plasmon is taken as the first energy at which ε₁ rises through zero with an ε₂ under 2, or under 5 if that zero is sharp. The strongest peak of energy loss can lie far higher. Over 8 eV ε₁ often grazes zero, so the plasmon can be many eV wide, and another zero could have counted. Its energy hasn't been tested against measurement."], "values": {"unscreened_plasma_energy_of_free_electrons_eV": 4.65, "least_unscreened_plasma_energy_over_polarisations_eV": 4.02, "polarisation_of_plasmon_and_onset": "along a", "lowest_plasmon_eV": 9.99, "interband_onset_eV": null, "reflectance_percent": {"450 nm": 70, "550 nm": 68, "633 nm": 67, "650 nm": 67}, "permittivity_at_633_nm": {"ε1": -10, "ε2": 27}, "interband_ε2": {"0.5 eV": 28, "0.75 eV": 41, "1 eV": 48, "1.25 eV": 40, "1.5 eV": 41, "2 eV": 26, "3 eV": 12, "5 eV": 2.0}, "plasmonic_quality_−ε1/ε2_at_633_nm": 0.39, "colour_CIELAB": {"L*": 86, "a*": 0, "b*": -1, "C*": 1}, "sunlight_absorbed_by_an_opaque_piece_percent": 33, "daylight_through_a_10_nm_film_percent": 16, "width_of_hyperbolic_range_eV": 0.0, "absorption_of_a_small_sphere_in_water_um2_per_um3": {"400 to 700 nm": 11, "700 to 1350 nm": 4.2}, "mean_interband_ε2_from_800_to_2500_nm": 41}, "structure": {"cell": {"a": 4.809, "b": 11.104, "c": 7.685}, "sites": [["Na", "4c", 0, 0.0767, 0.25], ["Cd", "4c", 0, 0.7886, 0.25], ["In", "8f", 0, 0.3708, 0.0526]], "relaxed_in": "r²SCAN", "starting_structure": "a calculated one from the Alexandria database"}, "ground_state": {"method": "r²SCAN", "program": "dft", "energy_above_hull_meV_per_atom": 0, "magnetic_order": "none"}, "notes_on_the_results": {"notes": ["The free electrons' plasma energy is 4.65 eV (5.2 along a, 4.7 along b and 4.0 along c). The plasmon is given for light polarised along a, where the crystal conducts best. That polarisation's ε₁ first rises through zero at 1.37 eV, but with an ε₂ of 16 that is too damped to count as a plasmon. The lowest zero that is sharp, or has little loss, is the plasmon at 9.99 eV.", "Up to 8 eV, the mean ε₂ of the transitions between bands has a local peak of 48 at 1.0 eV. For light polarised along a, the ε₂ of the transitions between bands is already over 1 at 0.3 eV, the lowest energy that is looked at, so no onset is given. A clear window, in which it stays under 1 just above the plasmon, is looked for only where the plasmon lies under 5 eV.", "At 633 nm, by axis, ε is 10 + 28i along a, −14 + 22i along b and −27 + 30i along c. Depending on the polarisation, it reflects 55% along a, 69% along b and 78% along c, a contrast of 23 points.", "The absorption of a small sphere of it in water has no strong, clear peak between 0.5 and 5 eV, but rises to 175 μm² per μm³ by 5 eV. The sphere's plasmon needs ε₁ near −3.5 and a small ε₂.", "From 0.50 eV to 2.23 eV, ε₁ is negative for one polarisation and positive for another. But to count as hyperbolic it has to be larger in size than ε₂ in both, and no such range is 0.05 eV wide. Within that stretch it comes nearest at 1.80 eV, where ε is 12 + 19i along a, −17 + 27i along b and −30 + 42i along c."]}, "run_times": {"this_property": ["r²SCAN single point with independent-particle optics (8 atoms, 288 k-points, 144-point k-mesh for the optics, 113 bands, k·p interpolation between the k-points): 67 s on 4 vCPUs (AMD EPYC)."]}}